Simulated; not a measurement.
{"formula": "UCoSn", "space_group": "P-62m", "property": "relaxed structure and formation energy", "method": {"name": "r²SCAN", "program": "dft", "known_error": "On compounds of Pa to Cm in our tests, with or without rVV10, it missed over 50 measured formation enthalpies by 0.07 to 0.08 eV per atom and 147 volumes by 2.2% on average. Its competing phases and elements may have used any of our builds."}, "notes": ["A learned potential took the relaxation's first steps, and DFT finished it. No distortion of lower symmetry was looked for, except any that an order of spins or orbitals brings, so the crystal may be unstable against one.", "In our tests the cohesive energies of 22 transition metals missed by 0.4 eV per atom on average, and a compound carries its elements' errors in proportion.", "In our tests the cohesive energies of Th to Cm missed by up to 1 eV per atom.", "The states at the Fermi level are averaged over about 0.1 eV.", "A label such as Co1 counts that element's sites, in the structure's order.", "r²SCAN puts the magnetic metals Cr, Fe and Co too low in energy beside many of their compounds, so one that has been made can seem unstable, most of all where that element is among its competing phases. In our tests, the formation energies of CoSb, Co₂P, Zr₂Co, HfCo₂, FeGe, FeSi and Cr₃Si lay about 0.1 to 0.2 eV per atom above measured ones, but those of Pt's alloys with Cr or Fe (CrPt₃, FePt, FePt₃ and Fe₃Pt) lay about as far below. r²SCAN puts grey tin, the reference for Sn, about 0.1 eV per atom too far below white tin, the metal (against the real difference in Mehl et al., arXiv:2010.07168). So a metal's formation energy can be about 0.1 eV too high for each Sn atom, as our fit to measured intermetallics also finds, with a wide scatter. That changes its energy above the hull only where elemental Sn is a competing phase.", "A partly filled 5f shell has several states in r²SCAN, and a calculation can end in one that is up to 0.1 eV per atom above the lowest, with another gap and another ranking of the magnetic orders. In our tests, r²SCAN's volumes for metals with moments on uranium ran from 4% too small to 7% too large.", "The moments on uranium are the spins alone, without the orbital moment, which opposes the spin and is usually as large or larger. The real moments on uranium, and their order, may be quite different, and in many such metals they vanish.", "Uranium has no stable isotope, so this crystal is radioactive.", "DFT can miss strong correlation in the 5f bands of uranium, so the real states at the Fermi level may be quite different.", "r²SCAN can give a metal moments that are too large, or that the real one lacks, and can choose the wrong order."], "caution": "Some of these results are doubtful; see the notes after them.", "structure": {"cell": {"a": 7.156, "c": 3.988}, "sites": [["U", "3f", 0.4225, 0, 0], ["Co", "1a", 0, 0, 0], ["Co", "2d", "1/3", "2/3", 0.5], ["Sn", "3g", 0.7522, 0, 0.5]], "relaxed_in": "r²SCAN", "before_relaxation": {"source": "a calculated one from the Materials Project", "space_group": "P-62m", "cell": {"a": 7.047, "c": 4.048}, "sites": [["U", "3f", 0.4184, 0, 0], ["Co", "1a", 0, 0, 0], ["Co", "2d", "1/3", "2/3", 0.5], ["Sn", "3g", 0.749, 0, 0.5]]}}, "values": {"formation_energy_eV_per_atom": -0.207, "energy_above_hull_meV_per_atom": 0, "cohesive_energy_eV_per_atom": 4.69, "band_gap_eV": 0.0, "states_at_fermi_level_per_eV_per_atom": 0.5, "unenhanced_sommerfeld_coefficient_mJ_per_K2_per_mol_of_atoms": 1.19, "density_g_per_cm3": 11.71, "volume_Å3_per_atom": 19.65, "magnetic_order": "ferrimagnetic", "kind_of_order_is_decided_in_this_method": true, "net_moment_μB_per_formula_unit": 2.14, "formation_energy_with_spin_orbit_eV_per_atom": -0.222, "band_gap_with_spin_orbit_eV": 0.0, "states_at_fermi_level_with_spin_orbit_per_eV_per_atom": 0.53, "dimensions_of_bonding": 3, "is_polar": false, "nearest_neighbours_Å": {"Co–Sn": 2.67, "U–Co": 2.92}, "neighbours": {"U": "5 Co (4 at 2.92 and 1 at 3.02 Å), 6 Sn (2 at 3.09 and 4 at 3.30 Å) and 4 U at 3.70 Å", "Co1": "6 Sn at 2.67 Å and 3 U at 3.02 Å", "Co2": "3 Sn at 2.74 Å and 6 U at 2.92 Å", "Sn": "4 Co (2 at 2.67 and 2 at 2.74 Å), 2 Sn at 3.07 Å and 6 U (2 at 3.09 and 4 at 3.30 Å)"}, "shortest_distances_of_other_pairs_Å": {"Co–Co": 3.99}, "lowest_mixture_of_other_formulas": [{"formula": "USn2", "space_group": "Cmmm", "share_of_atoms": 0.5, "formation_energy_eV_per_atom": -0.316, "structure_is_by_analogy": true}, {"formula": "UCo3", "space_group": "Pm-3m", "share_of_atoms": 0.333, "formation_energy_eV_per_atom": -0.074, "structure_is_by_analogy": true}, {"formula": "UCo", "space_group": "I2_13", "share_of_atoms": 0.167, "formation_energy_eV_per_atom": -0.128, "structure_is_from": "the Materials Project"}], "energy_above_that_mixture_meV_per_atom": -3}, "measured": ["The measured magnetic order of its U atoms is ferromagnetic (quoted by a paper on the web site osti.gov).", "The measured direction of the moments is along c, by Mössbauer spectroscopy (from a paper on the web site osti.gov).", "A real order can be non-collinear, or repeat over a longer distance than any of the few arrangements that are calculated.", "Measured: Sommerfeld coefficient 20.3 mJ/(K²·mol of atoms) (Fe2P type).", "Measured: Sommerfeld coefficient 17.6 mJ/(K²·mol of atoms) (Fe2P type).", "Measured: band gap 0 eV (ZrNiAl type, a metal, no gap).", "Measured: saturation moment per atom 0.4033 μB."], "notes_on_the_results": {"notes": ["The values with spin–orbit coupling rest on a further run, with no atom moved and the spins started along c. All the others leave it out. With Pa to Cm we haven't tested the coupling's effect on the formation energy, which can differ much between functionals. The coupling's change in the states at the Fermi level is only rough, above all near a band's edge, since its tetrahedra aren't corrected for the bands' curvature.", "The hull is built from a list of measured and predicted phases of these elements, in the same method. Most of those were relaxed by a learned potential and then loosely by DFT, which in a few left the potential's cell as it was. Where a further search of such a phase's structure and magnetic order ended lower and lowers the hull, that result counts.", "The formation energy is relative to α-U, ferromagnetic fcc Co (lower in r²SCAN than its usual form) and grey Sn.", "Learned potentials relaxed some other structures of this formula and put them higher, and DFT didn't calculate them, so one may still be lower. The nearest are in space groups Pnma and F-43m, and are estimated to lie about 50 and 50 meV per atom higher.", "The relaxed crystal is itself among the listed phases, one from the Materials Project, and the Materials Project or the COD lists a sample in its space group."]}, "run_times": {"relaxation_and_ground_state": ["r²SCAN single point, 10 runs (9 atoms): from 54 s (360 k-points, light settings) to 4.1 min (637 k-points, spin-polarised) on 4 vCPUs (AMD EPYC), summing to 25 min.", "r²SCAN single point, 10 runs (spin-polarised, light settings): from 68 s (18 atoms, 180 k-points) to 4.2 min (9 atoms, 360 k-points) on 16 vCPUs (AMD EPYC), summing to 19 min.", "r²SCAN relaxation (9 atoms, 270 k-points, spin-polarised, 6 steps): 2.5 min on 16 vCPUs (AMD EPYC).", "r²SCAN single point with band energies (9 atoms, 637 k-points, bands at 128 k-points, spin-polarised): 90 s on 16 vCPUs (AMD EPYC).", "r²SCAN single point with density of states (9 atoms, 128 k-points, 1,024-point k-mesh for the density of states, spin-polarised): 38 s on 16 vCPUs (AMD EPYC).", "r²SCAN+SOC single point with density of states (9 atoms, 128 k-points, 1,024-point k-mesh for the density of states): 2.6 min on 16 vCPUs (AMD EPYC).", "Together these used 8.5 vCPU-hours."]}}